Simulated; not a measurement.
{"formula": "CaMg2Pd2", "space_group": "I4/mmm", "property": "Bader charges", "method": {"name": "r²SCAN, with Bader's analysis of the density", "program": "our DFT code", "known_error": "In our tests on over 100 crystals, our DFT code's and VASP's mean charges of an element differed by 0.01 e in the median, and by about 0.3 e at most, in perchlorates, where our DFT code's match a calculation with all the electrons."}, "notes": ["A Bader charge is not an oxidation state: in a salt it's usually smaller, and in an alloy it also counts how the atoms share the space.", "Our own script averages the atoms' charges, and gives any maximum of the density on a bond between two like atoms of a non-metal or metalloid to those atoms.", "Electrons between the atoms, as in an electride, count as an atom's unless the density has a maximum there."], "values": {"mean_charges_e": {"Ca": 1.43, "Mg": 1.45, "Pd": -2.16}, "mean_basin_volumes_Å3": {"Ca": 15.0, "Mg": 7.2, "Pd": 37.4}}, "structure": {"cell": {"a": 4.19, "c": 11.867}, "sites": [["Ca", "2a", 0, 0, 0], ["Mg", "4d", 0, 0.5, 0.25], ["Pd", "4e", 0, 0, 0.3896]], "relaxed_in": "r²SCAN", "starting_structure": "a calculated one from the Alexandria database"}, "ground_state": {"method": "r²SCAN", "program": "our DFT code", "energy_above_hull_meV_per_atom": 74, "magnetic_order": "none"}, "run_times": {"this_property": ["Our DFT code, r²SCAN single point with Bader charges (5 atoms, 864 k-points): 16 s on 4 vCPUs (Intel Xeon)."]}}